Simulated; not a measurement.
{"formula": "RuIr3Ga4", "space_group": "Pmmm", "property": "Mössbauer parameters", "of": {"nucleus": "193Ir"}, "method": {"name": "r²SCAN", "program": "dft", "known_error": "These runs use's own PAW data, which differ from the ground state's."}, "notes": ["Spin–orbit coupling is left out, which can move the gradients at and beside Ir. In our tests it moved some heavy elements' by next to nothing, and Bi's in Bi₂Se₃ by over half."], "values": {"sites": {"Ir1": {"isomer_shift_mm_per_s": -1.21, "quadrupole_splitting_mm_per_s": -0.42, "Vzz_1e21_V_per_m2": -2.52, "asymmetry": 0.69, "Vzz_axis": "along b"}, "Ir2": {"isomer_shift_mm_per_s": -1.13, "quadrupole_splitting_mm_per_s": 0.78, "Vzz_1e21_V_per_m2": 5.03, "asymmetry": 0.06, "Vzz_axis": "along a"}}, "mean_isomer_shift_mm_per_s": -1.16}, "structure": {"cell": {"a": 3.019, "b": 4.257, "c": 8.53}, "sites": [["Ru", "1a", 0, 0, 0], ["Ir", "1c", 0, 0, 0.5], ["Ir", "2r", 0, 0.5, 0.2536], ["Ga", "1f", 0.5, 0.5, 0], ["Ga", "1h", 0.5, 0.5, 0.5], ["Ga", "2s", 0.5, 0, 0.2442]], "relaxed_in": "r²SCAN", "starting_structure": "a calculated one from the Alexandria database"}, "ground_state": {"method": "r²SCAN", "program": "dft", "energy_above_hull_meV_per_atom": 6, "magnetic_order": "none"}, "notes_on_the_results": {"notes": ["The parameters are for atoms at rest. Velocities are for the γ ray of 73 keV. The splitting has the sign of eQVzz, for the ground level's tabulated quadrupole moment Q of +751 mb (Stone, IAEA, INDC(NDS)-0833, 2021). A site's number counts its element's sites in the structure's order.", "By Löwdin's projections in the DFT code, Ir1's d orbitals hold 8.14 electrons, and dxy + dx²−y² − (dxz + dyz)/2 − dz² is 0.00, with z along the axis of Vzz; Ir2's d orbitals hold 8.14 electrons, and dxy + dx²−y² − (dxz + dyz)/2 − dz² is +0.01, with z along the axis of Vzz. These counts move charge from anions to cations, so they compare only between sites with like neighbours, and to about 0.03 electron. A positive imbalance makes Vzz more positive, but uneven p orbitals, which aren't counted, often outweigh it.", "The isomer shift is against Ir metal, from the density at the nucleus by a straight line that is fitted to the measured shifts of 7 sites. So few sites make the known error itself unsure, and five of them are complex ions, which we calculated in salts of our own choice.", "The remaining notes are on the crystal's structure and ground state.", "The crystal lies 6 meV per atom above another structure of this formula, one built by analogy with a form of Sc₄RuIr₃, in space group I4/mmm."]}, "run_times": {"this_property": ["r²SCAN single point with electric field gradients (8 atoms, 3,528 k-points): 65 s on 4 vCPUs (Intel Xeon).", "r²SCAN single point with electric field gradients on a coarser k-mesh as a check (8 atoms, 1,650 k-points): 70 s on 4 vCPUs (Intel Xeon).", "r²SCAN single point (8 atoms, 800 k-points): 39 s on 4 vCPUs (AMD EPYC).", "Together these used 12 vCPU-minutes."]}}